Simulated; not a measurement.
{"formula": "Rb2KScH6", "space_group": "Fm-3m", "property": "effective masses", "method": {"name": "r²SCAN without spin–orbit coupling or phonons, as the bare bands' conductivity masses, averaged over each edge's carriers at 300 K", "program": "The DFT code and BoltzTraP2 26.3.1", "known_error": "In our tests against HSE06 with spin–orbit coupling, r²SCAN's mean masses were 8% off for the electrons of 12 semiconductors and 13% off for the holes of nine, which were mostly too light."}, "notes": ["The distance to the next band is the least at one k-point, among the states within 0.1 eV of the edge.", "Spin–orbit coupling splits a degenerate valence top, and in our tests on nine cubic crystals made the holes' density-of-states mass 1.8 times lighter.", "The remaining notes are on the crystal's structure and ground state.", "The gap in r²SCAN is typically 20 to 30% too narrow, by our tests."], "structure": {"cell": {"a": 9.121}, "sites": [["Rb", "8c", 0.25, 0.25, 0.25], ["K", "4a", 0, 0, 0], ["Sc", "4b", 0.5, 0.5, 0.5], ["H", "24e", 0.2821, 0, 0]], "relaxed_in": "r²SCAN", "starting_structure": "a calculated one from the Open Quantum Materials Database"}, "values": {"electron_mass_mₑ": 0.87, "electron_density_of_states_mass_mₑ": 1.7, "effective_density_of_conduction_states_at_300_K_per_cm3": 5.8e+19, "conduction_bottom_at": "X", "distance_to_the_next_conduction_band_eV": 0.64, "hole_mass_mₑ": 2.6, "hole_density_of_states_mass_mₑ": 9.7, "effective_density_of_valence_states_at_300_K_per_cm3": 7.6e+20, "valence_top_at": "X", "distance_to_the_next_valence_band_eV": 0.0}, "ground_state": {"method": "r²SCAN", "program": "dft", "energy_above_hull_meV_per_atom": 22, "magnetic_order": "none"}, "notes_on_the_results": {"notes": ["Two bands meet at the valence top, to within 5 meV."]}, "run_times": {"this_property": ["r²SCAN single point with band energies, 3 runs (10 atoms, 4×4×4 k-mesh): from 7 s (bands at 106 k-points) to 11 s (bands at 108 k-points) on 4 vCPUs, summing to 27 s.", "r²SCAN single point with band energies, 2 runs (10 atoms, 4×4×4 k-mesh, bands at 320 k-points): 7 to 10 s each on 16 vCPUs (Intel Xeon).", "BoltzTraP2, band interpolation and Boltzmann transport (10 atoms, 6 bands, 210 irreducible k-points): 5 s on 4 vCPUs (AMD EPYC).", "Together these used 6.7 vCPU-minutes."]}}